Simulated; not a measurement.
{"subject": "A step of wet etching: the In–N bond of InCl₂(H₂O)–NH₂, attacked in water by Br₂, as an oxidant, with 3 further water molecules", "context": "The cluster is a free molecule that stands for one site of InN, with no lattice to hold it. A metal starts with at most four neighbours here, fewer than it has in many solids, and so may react far more easily than its film. Its levels include its uptake of water, which is taken to be fast, so they aren't like for like with a nonmetal's. It can take up only the case's own few waters, which it shares with any second metal, so it may still have too few. The etchant is met in bromine water, and HBr with an oxidant. Clusters and etchants are crossed systematically, so this needn't be a workable etch, and one step's rate isn't a film's etch rate.", "cluster_smiles": "[OH2]->[In:1]([Cl])([Cl])[NH2:2]", "etchant_smiles": "[Br:3][Br:4]", "numbered_atoms": "1 is the centre, 2 leaves it, and 3 or an atom like it attacks, and parts from 4. Protons on N, O, S and halogens are free to move, so the names are of the starting forms.", "total_charge": 0, "method": {"search": "A learned potential (OrbMol-v2), with a correction for the solvent that we fitted to DFT, searched at random for the complexes, intermediates and saddles, with protons passing directly or by way of the other molecules. It kept only paths on which the named etchant breaks the named bond, though a water may bind the centre too, and which leave the cluster's other bonds whole. So an attack by another of the molecules, on another bond or on a capping group may be faster. Most of that search ran on a quicker network that we taught to copy the potential, which then refined the lowest. A second search tried more of the waters on each metal, and other ways of sharing them and their protons, at the minima and saddles of the likelier paths, and a third did so again at those that then seemed to decide the barrier. DFT converged those that seemed clearly lower, and ωB97M-V chose among them. B3LYP-D4 binds each of a metal's ligands about 10 kJ/mol more weakly than ωB97M-V. That, and its liking for H₃O⁺, were then allowed for in choosing those forms, the paths and the side wells. All structures are closed shells, so no path by way of radicals, or of the solid's own electrons and holes, was searched.", "structures_and_vibrations": "B3LYP-D4 in PySCF, in a C-PCM continuum of water with SMD's radii (but at least 2 Å for metals), then converged the lowest candidates, followed each saddle downhill to both its ends by relaxations in short steps, and gave the vibrations, by differences of its forces. Its basis is def2-SVP on H to F, and def2-TZVP on heavier atoms without the main groups' f functions, with diffuse functions on N, chalcogens and halogens. Every structure, vibration and energy here is from DFT or beyond. ", "energies": "Final energies are single points by PySCF, in the def2-TZVPD basis with density fitting, in SMD's continuum of water at 25 °C, with SMD18's radii for Br and I and at least 2 Å for each metal. Elements past Kr have def2's scalar-relativistic core potentials, and there is no other relativity, no spin–orbit coupling and no counterpoise correction. The second continuum is C-PCM, with 1.2 times the van der Waals radii (1.32 Å for H, and at least 2.4 Å for metals) and no surface tensions. The values in a vacuum are on the same structures. There most ions with two or more negative charges don't bind their last electrons, which only the basis holds in. CCSD(T) is a composite estimate of its basis limit in a vacuum, with ωB97M-V's solvation energy added: Hartree–Fock in quadruple zeta, MP2's correlation extrapolated from triple and quadruple zeta (both by PySCF), and Psi4's DLPNO-CCSD(T) less its local MP2 in triple zeta, with its normal cut-offs, but for a tight one on pairs and looser ones on triples. The bases are jun-cc-pV(n+d)Z for H, B to F and Al to Cl, cc-pwCVnZ for the d block, and aug-cc-pwCVnZ less its highest diffuse shell for the heavier p block, with core potentials from Cu on. The d block's outer cores and the heavier p block's d shells are correlated, and other cores are frozen. On 14 small reactions of ours, the local approximation was 0.014 eV (0.6% of their mean size) from canonical CCSD(T) on average, and at most 0.04 eV (3%), and bound every complex a little too weakly.", "charges_and_bond_orders": "Charges, Wiberg's bond orders (both in intrinsic atomic orbitals) and frontier levels are ωB97M-V's in SMD. Atoms are numbered by their lines in that point's own structure, and angles are in degrees.", "free_energies": "A free energy adds to each method's energy the zero-point and thermal terms of a rigid rotor and harmonic oscillator, with Grimme's free-rotor entropy for soft modes, at 1 mol/L. Each state is the lowest arrangement that was found for it, with no symmetry number or entropy of conformers, so values are for one bond. Changes of conformer and of hydrogen bonds, the moves of protons away from an intermediate's centre or within the reactants' and products' complexes, and a metal's uptake of water are all taken to be fast.", "barriers_and_rates": "The barrier is the largest rise in free energy along the path, from the separate reactants, their complex, or any intermediate that is reached before that rise's top. B3LYP-D4, with estimated thermal terms, judges which minima off the path are so reached. But where such a minimum seemed deep enough to raise the barrier, and its way in lay within about 30 kJ/mol of that top, ωB97M-V at 25 °C settles it for all methods. Every method's barrier is along the path that is lowest by ωB97M-V, which needn't be its own lowest. Rates are Eyring's, with no tunnelling or recrossing. The continuum is that of pure water at 25 °C at every temperature, which is a rough stand-in for a hot or concentrated bath, and its own entropy is counted in the energy. Bringing molecules together costs a gas's entropy here, so a barrier from the separate reactants probably grows too fast with temperature, by roughly 15 kJ/mol in 100 K, and these rates give no reliable activation energy."}, "known_errors": "These calculations missed their check against measurements, in every method. On 31 measured rates of molecules in water, ωB97M-V's barriers are 13 kJ/mol (17%) off on average, which is over a hundredfold in rate. It orders 49 of 53 clearly different pairs of molecules' rates rightly, but its differences are about as far off as the measured ones are large. Against 19 etch rates of Si, Ge and their compounds, each taken as one site's barrier, it's 27 kJ/mol (30%) off, and orders only 16 of 21 clear pairs rightly, so it doesn't predict selectivities. Its 22 activation energies are 30 kJ/mol (51%) too low on average. No molecule tested an oxidation, fluoride's attack on Si, or any bond of Si or Ge but Si–O, and nothing tested HfO₂, ZrO₂, a low-k film or any III–V compound but AlN. For metals, ωB97M-V's barriers are 15 kJ/mol (29%) too low on average for eight exchanges on dissolved Al and Ga. Against nine etch rates of metals' oxides they are 44 (54%) too low, and order only 8 of 14 clear pairs rightly. The products' complex is the lowest oxidised form that was found, which may lie further steps beyond the last saddle. In our own tests, three new searches in place of the one, with an earlier and less thorough way of following them up, moved 102 barriers by 4 kJ/mol (6%) on average, 13 of them by over 10, and by at most 26. Converging and vibrating the structures again in a triple-zeta basis on every atom moved 21 smaller cases' barriers by 1.2 kJ/mol (1.4%) on average, and by at most 4. The forces leave out the grid's response. Adding it, on a finer grid, moved 34 structures' free energies by 0.3 kJ/mol on average (0.4% of a typical barrier), and by at most 3.", "separate_reactants": {"about": "The zero of every level is the cluster alone at 1 mol/L, and the etchant together with its waters at 1 mol/L, each in the continuum. The cluster's form has NH₃(In) and OH(In) in place of the named form's NH₂(In) and OH₂(In), since none was found that is clearly lower by ωB97M-V. Its metal has taken up no more water there, so the other levels include any that it then binds.", "cluster": {"centre": "In2", "centre's_charge": 1.39, "centre's_neighbours": [{"atoms": "In2–N1", "group": "NH₃, which leaves", "length_ang": 2.212, "bond_order": 0.4, "charge": -0.82, "hydrogen_bonds_accepted": 0}, {"atoms": "In2–O3", "group": "OH", "length_ang": 2.044, "bond_order": 0.6, "charge": -0.99, "hydrogen_bonds_accepted": 0, "angle_from_the_leaving_atom": 104}, {"atoms": "In2–Cl4", "group": "Cl", "length_ang": 2.409, "bond_order": 0.71, "charge": -0.52, "hydrogen_bonds_accepted": 0, "angle_from_the_leaving_atom": 106}, {"atoms": "In2–Cl5", "group": "Cl", "length_ang": 2.409, "bond_order": 0.71, "charge": -0.53, "hydrogen_bonds_accepted": 0, "angle_from_the_leaving_atom": 106}], "highest_filled_eV": -10.708, "lowest_empty_eV": 0.014}, "etchant_with_its_waters": {"molecules": "Br₂ + 3 H₂O", "highest_filled_eV": -10.141}}, "mechanism": "oxidation in several steps", "lowest_path_found": [{"point": "the reactants' complex", "molecules": "InH₈NO₃Cl₂ + Br₂ + H₂O", "free_energy_at_25_C_kJ_per_mol": {"ωB97M-V": 10.2, "PBE0-D3(BJ)": 17.3, "r²SCAN-D4": 1.2, "LC-ωPBE-D3(BJ)": 16.3, "ωB97M-V in C-PCM": -6.9}, "energy_without_thermal_terms_by_ωB97M-V_kJ_per_mol": -61.4, "centre": "In2", "centre's_charge": 1.32, "centre's_neighbours": [{"atoms": "In2–N5", "group": "NH₃, which leaves", "length_ang": 2.277, "bond_order": 0.34, "charge": -0.81, "hydrogen_bonds_accepted": 0}, {"atoms": "In2–O1", "group": "OH", "length_ang": 2.116, "bond_order": 0.46, "charge": -0.95, "hydrogen_bonds_accepted": 1, "angle_from_the_leaving_atom": 93}, {"atoms": "In2–Cl3", "group": "Cl", "length_ang": 2.477, "bond_order": 0.63, "charge": -0.57, "hydrogen_bonds_accepted": 0, "angle_from_the_leaving_atom": 92}, {"atoms": "In2–Cl4", "group": "Cl", "length_ang": 2.493, "bond_order": 0.62, "charge": -0.59, "hydrogen_bonds_accepted": 0, "angle_from_the_leaving_atom": 96}, {"atoms": "In2–O8", "group": "OH₂", "length_ang": 2.351, "bond_order": 0.22, "charge": -0.72, "hydrogen_bonds_accepted": 0, "angle_from_the_leaving_atom": 88}, {"atoms": "In2–O9", "group": "OH₂", "length_ang": 2.365, "bond_order": 0.23, "charge": -0.72, "hydrogen_bonds_accepted": 0, "angle_from_the_leaving_atom": 173}], "imaginary_modes_counted_as_real_per_cm": ["20i"]}, {"point": "held point 1", "what": "No lower saddle was found for this part, in which N5–Br6 forms. In its place this is the structure relaxed with N5–Br6 held apart, from which DFT falls to the bonded side when it's let go.", "force_left_on_that_bond_eV_per_ang": 0.1, "free_energy_at_25_C_kJ_per_mol": {"ωB97M-V": 69.8, "PBE0-D3(BJ)": 71.3, "r²SCAN-D4": 68.0, "LC-ωPBE-D3(BJ)": 72.5, "ωB97M-V in C-PCM": 58.9}, "energy_without_thermal_terms_by_ωB97M-V_kJ_per_mol": 7.0, "centre": "In2", "centre's_charge": 1.27, "centre's_neighbours": [{"atoms": "In2–N5", "group": "NH₂, which leaves", "length_ang": 2.09, "bond_order": 0.64, "charge": -1.02, "hydrogen_bonds_accepted": 1}, {"atoms": "In2–O1", "group": "OH₂", "length_ang": 2.386, "bond_order": 0.22, "charge": -0.72, "hydrogen_bonds_accepted": 0, "angle_from_the_leaving_atom": 89}, {"atoms": "In2–Cl3", "group": "Cl", "length_ang": 2.422, "bond_order": 0.7, "charge": -0.53, "hydrogen_bonds_accepted": 0, "angle_from_the_leaving_atom": 130}, {"atoms": "In2–Cl4", "group": "Cl", "length_ang": 2.426, "bond_order": 0.69, "charge": -0.54, "hydrogen_bonds_accepted": 0, "angle_from_the_leaving_atom": 119}, {"atoms": "In2–O8", "group": "OH₂", "length_ang": 2.295, "bond_order": 0.27, "charge": -0.75, "hydrogen_bonds_accepted": 0, "angle_from_the_leaving_atom": 90}], "other_changing_bonds": [{"atoms": "N5–Br6", "length_ang": 3.507, "bond_order": 0}]}, {"point": "intermediate 1", "what": "an intermediate with the bond whole, and no new group other than water on the metal", "molecules": "InH₈NO₃Br₂Cl₂ + H₂O", "free_energy_at_25_C_kJ_per_mol": {"ωB97M-V": -1.0, "PBE0-D3(BJ)": 2.8, "r²SCAN-D4": -13.8, "LC-ωPBE-D3(BJ)": 9.4, "ωB97M-V in C-PCM": -16.8}, "energy_without_thermal_terms_by_ωB97M-V_kJ_per_mol": -83.6, "centre": "In2", "centre's_charge": 1.32, "centre's_neighbours": [{"atoms": "In2–N5", "group": "NH₂(Br), which leaves", "length_ang": 2.262, "bond_order": 0.36, "charge": -0.76, "hydrogen_bonds_accepted": 0}, {"atoms": "In2–O1", "group": "OH₂", "length_ang": 2.285, "bond_order": 0.27, "charge": -0.73, "hydrogen_bonds_accepted": 0, "angle_from_the_leaving_atom": 91}, {"atoms": "In2–Cl3", "group": "Cl", "length_ang": 2.457, "bond_order": 0.66, "charge": -0.55, "hydrogen_bonds_accepted": 0, "angle_from_the_leaving_atom": 96}, {"atoms": "In2–Cl4", "group": "Cl", "length_ang": 2.456, "bond_order": 0.66, "charge": -0.55, "hydrogen_bonds_accepted": 0, "angle_from_the_leaving_atom": 96}, {"atoms": "In2–O8", "group": "OH₂", "length_ang": 2.294, "bond_order": 0.26, "charge": -0.71, "hydrogen_bonds_accepted": 0, "angle_from_the_leaving_atom": 170}, {"atoms": "In2–O10", "group": "OH₂", "length_ang": 2.283, "bond_order": 0.27, "charge": -0.73, "hydrogen_bonds_accepted": 0, "angle_from_the_leaving_atom": 92}]}, {"point": "held point 2", "what": "No lower saddle was found for this part, in which Br6–Br7 breaks. In its place this is the structure relaxed with Br6–Br7 held apart, from which DFT falls to the bonded side when it's let go.", "force_left_on_that_bond_eV_per_ang": 0.13, "free_energy_at_25_C_kJ_per_mol": {"ωB97M-V": 6.9, "PBE0-D3(BJ)": 21.6, "r²SCAN-D4": 12.5, "LC-ωPBE-D3(BJ)": 12.7, "ωB97M-V in C-PCM": -11.7}, "energy_without_thermal_terms_by_ωB97M-V_kJ_per_mol": -78.5, "centre": "In2", "centre's_charge": 1.33, "centre's_neighbours": [{"atoms": "In2–N5", "group": "NH₂(Br), which leaves", "length_ang": 2.329, "bond_order": 0.3, "charge": -0.7, "hydrogen_bonds_accepted": 0}, {"atoms": "In2–O1", "group": "OH₂", "length_ang": 2.263, "bond_order": 0.28, "charge": -0.73, "hydrogen_bonds_accepted": 0, "angle_from_the_leaving_atom": 86}, {"atoms": "In2–Cl3", "group": "Cl", "length_ang": 2.45, "bond_order": 0.67, "charge": -0.55, "hydrogen_bonds_accepted": 0, "angle_from_the_leaving_atom": 94}, {"atoms": "In2–Cl4", "group": "Cl", "length_ang": 2.451, "bond_order": 0.67, "charge": -0.55, "hydrogen_bonds_accepted": 0, "angle_from_the_leaving_atom": 93}, {"atoms": "In2–O8", "group": "OH₂", "length_ang": 2.279, "bond_order": 0.27, "charge": -0.71, "hydrogen_bonds_accepted": 0, "angle_from_the_leaving_atom": 168}, {"atoms": "In2–O9", "group": "OH₂", "length_ang": 2.254, "bond_order": 0.29, "charge": -0.73, "hydrogen_bonds_accepted": 0, "angle_from_the_leaving_atom": 91}], "other_changing_bonds": [{"atoms": "Br6–Br7", "length_ang": 3.996, "bond_order": 0}]}, {"point": "intermediate 2", "what": "an intermediate with the bond whole, and no new group other than water on the metal, after the oxidant has split", "molecules": "InH₈NO₃BrCl₂⁺ + Br⁻ + H₂O", "free_energy_at_25_C_kJ_per_mol": {"ωB97M-V": -23.0, "PBE0-D3(BJ)": -11.8, "r²SCAN-D4": -18.5, "LC-ωPBE-D3(BJ)": -20.4, "ωB97M-V in C-PCM": -36.5}, "energy_without_thermal_terms_by_ωB97M-V_kJ_per_mol": -100.2, "centre": "In2", "centre's_charge": 1.31, "centre's_neighbours": [{"atoms": "In2–N5", "group": "NH₂(Br), which leaves", "length_ang": 2.332, "bond_order": 0.29, "charge": -0.69, "hydrogen_bonds_accepted": 0}, {"atoms": "In2–O1", "group": "OH₂", "length_ang": 2.228, "bond_order": 0.31, "charge": -0.73, "hydrogen_bonds_accepted": 0, "angle_from_the_leaving_atom": 163}, {"atoms": "In2–Cl3", "group": "Cl", "length_ang": 2.443, "bond_order": 0.68, "charge": -0.55, "hydrogen_bonds_accepted": 0, "angle_from_the_leaving_atom": 95}, {"atoms": "In2–Cl4", "group": "Cl", "length_ang": 2.448, "bond_order": 0.67, "charge": -0.55, "hydrogen_bonds_accepted": 0, "angle_from_the_leaving_atom": 95}, {"atoms": "In2–O9", "group": "OH₂", "length_ang": 2.28, "bond_order": 0.27, "charge": -0.72, "hydrogen_bonds_accepted": 0, "angle_from_the_leaving_atom": 85}, {"atoms": "In2–O10", "group": "OH₂", "length_ang": 2.291, "bond_order": 0.26, "charge": -0.73, "hydrogen_bonds_accepted": 0, "angle_from_the_leaving_atom": 80}]}, {"point": "saddle 1", "what": "Between the two ends of its descents, In2–Br7 forms.", "unstable_mode_per_cm": "32i", "that_mode_mostly_changes": ["In2–Br7"], "free_energy_at_25_C_kJ_per_mol": {"ωB97M-V": 4.1, "PBE0-D3(BJ)": 9.6, "r²SCAN-D4": 7.7, "LC-ωPBE-D3(BJ)": 6.8, "ωB97M-V in C-PCM": -7.8}, "energy_without_thermal_terms_by_ωB97M-V_kJ_per_mol": -78.0, "centre": "In2", "centre's_charge": 1.27, "centre's_neighbours": [{"atoms": "In2–N5", "group": "NH₂(Br), which leaves", "length_ang": 2.314, "bond_order": 0.31, "charge": -0.7, "hydrogen_bonds_accepted": 0}, {"atoms": "In2–O1", "group": "OH₂", "length_ang": 2.225, "bond_order": 0.31, "charge": -0.73, "hydrogen_bonds_accepted": 0, "angle_from_the_leaving_atom": 82}, {"atoms": "In2–Cl3", "group": "Cl", "length_ang": 2.395, "bond_order": 0.74, "charge": -0.5, "hydrogen_bonds_accepted": 0, "angle_from_the_leaving_atom": 101}, {"atoms": "In2–Cl4", "group": "Cl", "length_ang": 2.421, "bond_order": 0.7, "charge": -0.51, "hydrogen_bonds_accepted": 0, "angle_from_the_leaving_atom": 88}, {"atoms": "In2–Br7", "group": "Br", "length_ang": 3.719, "bond_order": 0.12, "charge": -0.74, "hydrogen_bonds_accepted": 3, "angle_from_the_leaving_atom": 63}, {"atoms": "In2–O8", "group": "OH₂", "length_ang": 2.218, "bond_order": 0.33, "charge": -0.74, "hydrogen_bonds_accepted": 0, "angle_from_the_leaving_atom": 154}]}, {"point": "intermediate 3", "what": "an intermediate with the bond whole, and a new group other than water on the metal, after the oxidant has split", "molecules": "InH₆NO₂Br₂Cl₂ + 2 H₂O", "free_energy_at_25_C_kJ_per_mol": {"ωB97M-V": -33.4, "PBE0-D3(BJ)": -21.1, "r²SCAN-D4": -27.1, "LC-ωPBE-D3(BJ)": -26.7, "ωB97M-V in C-PCM": -51.8}, "energy_without_thermal_terms_by_ωB97M-V_kJ_per_mol": -112.1, "centre": "In2", "centre's_charge": 1.14, "centre's_neighbours": [{"atoms": "In2–N5", "group": "NH₂(Br), which leaves", "length_ang": 2.373, "bond_order": 0.27, "charge": -0.69, "hydrogen_bonds_accepted": 0}, {"atoms": "In2–O1", "group": "OH₂", "length_ang": 2.298, "bond_order": 0.27, "charge": -0.75, "hydrogen_bonds_accepted": 0, "angle_from_the_leaving_atom": 81}, {"atoms": "In2–Cl3", "group": "Cl", "length_ang": 2.473, "bond_order": 0.64, "charge": -0.56, "hydrogen_bonds_accepted": 0, "angle_from_the_leaving_atom": 171}, {"atoms": "In2–Cl4", "group": "Cl", "length_ang": 2.486, "bond_order": 0.61, "charge": -0.58, "hydrogen_bonds_accepted": 0, "angle_from_the_leaving_atom": 89}, {"atoms": "In2–Br6", "group": "Br", "length_ang": 2.643, "bond_order": 0.65, "charge": -0.53, "hydrogen_bonds_accepted": 0, "angle_from_the_leaving_atom": 83}, {"atoms": "In2–O9", "group": "OH₂", "length_ang": 2.297, "bond_order": 0.26, "charge": -0.73, "hydrogen_bonds_accepted": 0, "angle_from_the_leaving_atom": 87}]}, {"point": "saddle 2", "what": "Between the two ends of its descents, In2–N5 breaks.", "unstable_mode_per_cm": "78i", "that_mode_mostly_changes": ["In2–N5"], "free_energy_at_25_C_kJ_per_mol": {"ωB97M-V": -2.3, "PBE0-D3(BJ)": 6.3, "r²SCAN-D4": 2.2, "LC-ωPBE-D3(BJ)": 5.6, "ωB97M-V in C-PCM": -14.5}, "energy_without_thermal_terms_by_ωB97M-V_kJ_per_mol": -78.9, "centre": "In2", "centre's_charge": 1.14, "centre's_neighbours": [{"atoms": "In2–N5", "group": "NH₂(Br), which leaves", "length_ang": 3.091, "bond_order": 0.07, "charge": -0.7, "hydrogen_bonds_accepted": 1}, {"atoms": "In2–O1", "group": "OH₂", "length_ang": 2.279, "bond_order": 0.28, "charge": -0.75, "hydrogen_bonds_accepted": 0, "angle_from_the_leaving_atom": 79}, {"atoms": "In2–Cl3", "group": "Cl", "length_ang": 2.464, "bond_order": 0.64, "charge": -0.56, "hydrogen_bonds_accepted": 0, "angle_from_the_leaving_atom": 84}, {"atoms": "In2–Cl4", "group": "Cl", "length_ang": 2.445, "bond_order": 0.66, "charge": -0.54, "hydrogen_bonds_accepted": 0, "angle_from_the_leaving_atom": 76}, {"atoms": "In2–Br7", "group": "Br", "length_ang": 2.563, "bond_order": 0.76, "charge": -0.47, "hydrogen_bonds_accepted": 0, "angle_from_the_leaving_atom": 166}, {"atoms": "In2–O9", "group": "OH₂", "length_ang": 2.252, "bond_order": 0.28, "charge": -0.73, "hydrogen_bonds_accepted": 0, "angle_from_the_leaving_atom": 64}]}, {"point": "the products' complex", "molecules": "InBr₂Cl₂⁻ + H₄NO⁺ + 3 H₂O", "free_energy_at_25_C_kJ_per_mol": {"ωB97M-V": -16.7, "PBE0-D3(BJ)": -32.8, "r²SCAN-D4": -17.3, "LC-ωPBE-D3(BJ)": -24.6, "ωB97M-V in C-PCM": -36.4}, "energy_without_thermal_terms_by_ωB97M-V_kJ_per_mol": -97.2, "centre": "In2", "centre's_charge": 0.97, "centre's_neighbours": [{"atoms": "In2–N5", "group": "NH₃(O), which leaves", "length_ang": 4.589, "bond_order": 0, "charge": -0.22, "hydrogen_bonds_accepted": 0}, {"atoms": "In2–Cl3", "group": "Cl", "length_ang": 2.421, "bond_order": 0.67, "charge": -0.5, "hydrogen_bonds_accepted": 1}, {"atoms": "In2–Cl4", "group": "Cl", "length_ang": 2.426, "bond_order": 0.66, "charge": -0.5, "hydrogen_bonds_accepted": 1}, {"atoms": "In2–Br6", "group": "Br", "length_ang": 2.54, "bond_order": 0.79, "charge": -0.44, "hydrogen_bonds_accepted": 0}, {"atoms": "In2–Br7", "group": "Br", "length_ang": 2.552, "bond_order": 0.75, "charge": -0.44, "hydrogen_bonds_accepted": 1}]}], "barrier": {"at_25_C_kJ_per_mol": {"ωB97M-V": 69.8, "PBE0-D3(BJ)": 71.3, "r²SCAN-D4": 68.0, "LC-ωPBE-D3(BJ)": 72.5, "ωB97M-V in C-PCM": 65.8}, "range_over_the_methods_kJ_per_mol": 6.7, "that_range_as_percent_of_ωB97M-V's_barrier": 10, "by_ωB97M-V_it_runs": "from the separate reactants to held point 1", "its_parts_by_ωB97M-V_kJ_per_mol": {"energy_in_a_vacuum": -79.9, "the_continuum": 86.9, "zero_point_energy": 3.2, "thermal_enthalpy": -2.2, "minus_T_times_entropy": 61.8}, "the_same_rise_by_the_structures'_B3LYP-D4_kJ_per_mol": 72.6}, "rates": [{"celsius": 25, "barrier_by_ωB97M-V_kJ_per_mol": 69.8, "log10_of_the_rate_per_second_with_1_mol_per_L_of_etchant": {"ωB97M-V": 0.6, "PBE0-D3(BJ)": 0.3, "r²SCAN-D4": 0.9, "LC-ωPBE-D3(BJ)": 0.1, "ωB97M-V in C-PCM": 1.3}}, {"celsius": 80, "barrier_by_ωB97M-V_kJ_per_mol": 81.3, "log10_of_the_rate_per_second_with_1_mol_per_L_of_etchant": {"ωB97M-V": 0.8, "PBE0-D3(BJ)": 0.6, "r²SCAN-D4": 1.1, "LC-ωPBE-D3(BJ)": 0.5, "ωB97M-V in C-PCM": 2.5}}], "net_reaction": {"about": "That bond's reaction with the neutral reagent, between separate molecules in the continuum with no explicit water, each at 1 mol/L but for water, which is pure. The form of [NH2][In](<-[OH2])([Cl])[Cl] that is used has NH₃(In) and OH(In) in place of the named form's NH₂(In) and OH₂(In), since none was found that is clearly lower by ωB97M-V. The path's own products may differ from these, as by taking up water. Against eight measured equilibria, ωB97M-V's net reactions are 28 kJ/mol (109%) too favourable for the four in which HF replaces a borate's OH, and 6 (47%) off on average for the rest.", "smiles": "BrBr + [NH2][In](<-[OH2])([Cl])[Cl] >> NBr + [OH2]->[In]([Cl])([Cl])[Br]", "free_energy_at_25_C_kJ_per_mol": {"ωB97M-V": -5.5, "PBE0-D3(BJ)": -5.6, "r²SCAN-D4": -5.4, "LC-ωPBE-D3(BJ)": -0.3, "CCSD(T)": -2.0, "ωB97M-V in C-PCM": 0.0}, "energy_without_thermal_terms_by_ωB97M-V_kJ_per_mol": -5.5}, "other_saddles_or_held_points": {"about": "These are the structures' own B3LYP-D4 energies, with no thermal terms, above the reactants' complex. None is on the paths above.", "list": [{"between": ["intermediate 1", "a side reaction's product"], "is_a_saddle": true, "energy_kJ_per_mol": 65.2, "changing_bonds_ang": ["N–Br 3.37", "Br–O 3.35"]}, {"between": ["the reactants' complex", "a side reaction's product"], "is_a_saddle": true, "energy_kJ_per_mol": 114.8, "changing_bonds_ang": ["In–N 2.73", "In–Br 2.98", "N–Br 2.58"]}]}, "starts_in_the_search": 28031, "doubts": ["Some of these results are doubtful; see the notes after them."], "series": ["InCl₂(H₂O) bound to an element of group V, in which what changes is the group that leaves", "InCl₂(H₂O)–NH₂ with each etchant"], "structures_ang": {"the separate cluster": ["N 1.409 0.101 0.429", "In -0.734 -0.226 -0.012", "O -1.069 0.912 -1.676", "Cl -1.932 0.441 1.968", "Cl -0.976 -2.603 -0.320", "H 1.717 -0.446 1.240", "H 1.602 1.088 0.631", "H 1.998 -0.170 -0.366", "H -2.014 0.902 -1.893"], "the reactants' complex": ["O -0.234 -1.089 -1.445", "In 0.447 -0.822 0.541", "Cl 1.335 0.202 2.614", "Cl -0.711 -2.786 1.549", "N 2.415 -1.902 0.156", "Br -1.324 5.510 1.220", "Br -1.370 3.142 1.065", "O 1.391 1.071 -0.485", "O -1.460 0.542 0.849", "O -2.567 0.070 -1.467", "H -0.300 -2.037 -1.634", "H 2.771 -2.360 0.999", "H 3.140 -1.254 -0.167", "H 2.312 -2.624 -0.563", "H -2.029 0.426 0.021", "H 0.909 1.383 -1.269", "H 1.513 1.852 0.080", "H -2.002 0.245 1.600", "H -2.548 0.841 -2.053", "H -1.688 -0.410 -1.610"], "held point 1": ["O 0.882 -2.825 -0.193", "In -0.524 -0.919 -0.478", "Cl -2.414 -2.383 -0.094", "Cl 0.021 -0.837 -2.841", "N 0.679 0.108 0.888", "Br -0.402 -1.949 3.515", "Br -0.937 -3.178 5.445", "O -1.930 0.891 -0.597", "O -0.554 2.983 -1.435", "O 1.849 2.107 -0.552", "H 1.825 -2.619 -0.307", "H 0.365 2.738 -1.141", "H 0.145 0.599 1.609", "H 1.379 -0.476 1.352", "H -1.455 1.718 -0.922", "H -2.690 0.767 -1.188", "H -0.765 3.804 -0.965", "H 0.706 -3.557 -0.809", "H 2.347 1.693 -1.273", "H 1.471 1.336 -0.014"], "intermediate 1": ["O 0.506 -1.251 0.854", "In -0.514 -0.906 -1.161", "Cl -2.001 -0.304 -3.022", "Cl 0.292 -3.122 -1.851", "N 1.280 0.250 -1.910", "Br 2.089 1.517 -0.580", "Br 2.888 3.147 1.660", "O -2.267 -1.878 -0.044", "O 0.243 1.103 2.193", "O -1.300 0.919 -0.037", "H 0.534 -0.470 1.465", "H 1.404 -1.619 0.825", "H 2.034 -0.385 -2.196", "H 1.042 0.810 -2.736", "H -1.980 -2.372 0.744", "H -2.905 -1.221 0.285", "H -0.135 1.157 3.085", "H 0.996 1.737 2.175", "H -0.819 1.148 0.800", "H -1.386 1.739 -0.549"], "held point 2": ["O 0.959 0.395 1.159", "In 0.893 0.525 -1.099", "Cl 2.799 2.063 -1.005", "Cl 0.484 0.441 -3.514", "N -0.682 2.211 -0.780", "Br -2.012 1.969 0.579", "Br -3.586 -0.351 3.426", "O 2.269 -1.290 -1.017", "O -0.698 -1.047 -0.832", "O -0.972 -1.359 1.806", "H 1.837 0.156 1.497", "H 0.318 -0.256 1.555", "H -0.202 3.091 -0.553", "H -1.198 2.381 -1.652", "H 1.792 -2.131 -1.134", "H 2.982 -1.300 -1.679", "H -1.516 -0.964 -1.349", "H -0.739 -2.223 2.179", "H -0.953 -1.261 0.107", "H -1.775 -1.051 2.307"], "intermediate 2": ["O -1.178 0.007 -1.808", "In -0.595 1.147 0.015", "Cl -2.873 1.733 0.680", "Cl 0.102 3.166 -1.182", "N 0.356 1.757 2.055", "Br 1.742 -2.765 0.681", "Br -0.003 3.502 2.736", "O 0.056 -2.290 -2.157", "O -0.907 -0.884 1.003", "O 1.525 0.340 -0.297", "H -0.699 -0.872 -1.939", "H -1.071 0.504 -2.636", "H 0.064 1.101 2.790", "H 1.379 1.683 1.988", "H 0.561 -2.533 -1.348", "H -0.581 -3.012 -2.279", "H -1.241 -0.859 1.916", "H -0.134 -1.504 1.010", "H 1.817 0.374 -1.224", "H 1.678 -0.595 -0.006"], "saddle 1": ["O -0.854 1.184 -0.006", "In 0.021 -0.400 1.289", "Cl 0.456 0.855 3.283", "Cl 0.532 -2.756 1.512", "N -2.211 -0.945 1.569", "Br -3.428 0.381 2.207", "Br -1.922 -1.283 -1.756", "O 1.862 -0.074 0.095", "O 1.382 2.511 -0.736", "O 1.411 -1.440 -2.126", "H -1.249 0.725 -0.787", "H -0.137 1.780 -0.353", "H -2.550 -1.234 0.633", "H -2.315 -1.753 2.196", "H 1.784 -0.604 -0.757", "H 1.903 0.871 -0.192", "H 1.536 2.741 -1.666", "H 1.629 3.300 -0.228", "H 1.718 -2.360 -2.085", "H 0.430 -1.499 -2.090"], "intermediate 3": ["O 0.061 -0.883 -1.025", "In 1.722 0.198 0.139", "Cl 3.137 -1.821 -0.053", "Cl 3.059 1.499 1.783", "N 0.070 1.901 0.210", "Br 2.427 1.452 -2.078", "Br -1.360 1.929 1.483", "O -1.339 -2.235 0.922", "O 0.662 -0.732 1.953", "O -1.452 1.093 -2.147", "H -0.545 -0.268 -1.509", "H -1.247 1.331 -3.065", "H 0.538 2.809 0.309", "H -0.412 1.899 -0.705", "H -1.324 -3.204 0.976", "H -2.251 -1.976 1.129", "H -0.076 -1.347 1.709", "H 1.265 -1.243 2.515", "H -0.516 -1.426 -0.438", "H -2.419 1.025 -2.109"], "saddle 2": ["O 1.170 -0.876 0.393", "In -0.529 -0.444 1.849", "Cl -2.643 0.383 2.807", "Cl -1.387 -2.624 1.152", "N -1.919 0.113 -0.855", "Br -2.231 1.351 -2.292", "Br 1.054 -0.542 3.862", "O 0.156 -1.691 -1.986", "O -0.277 1.636 1.022", "O 2.283 1.642 0.146", "H 1.709 -0.068 0.223", "H 0.846 -1.185 -0.494", "H -2.846 -0.270 -0.641", "H -1.374 -0.640 -1.301", "H 0.054 -2.654 -2.053", "H 0.647 -1.431 -2.781", "H -0.842 1.548 0.228", "H 0.646 1.785 0.685", "H 2.502 2.031 -0.716", "H 2.982 1.937 0.751"], "the products' complex": ["O 0.067 -1.881 -0.672", "In 1.902 1.692 -1.911", "Cl 2.435 -0.574 -2.578", "Cl -0.422 2.083 -2.489", "N -2.153 0.470 -0.145", "Br 3.355 3.331 -3.196", "Br 2.193 1.976 0.608", "O 1.206 -1.158 1.725", "O -2.255 -0.751 -0.816", "O -1.186 0.055 2.369", "H -1.785 0.338 0.848", "H 0.496 -1.689 0.196", "H -3.098 0.875 -0.099", "H -1.547 1.127 -0.674", "H 1.819 -0.429 1.524", "H 1.705 -1.777 2.281", "H -1.331 -1.181 -0.762", "H 0.690 -1.532 -1.335", "H -0.336 -0.430 2.253", "H -1.757 -0.545 2.873"]}, "notes_on_the_results": {"doubts": ["The highest point of the climb is held point 1, and no saddle, so the barrier is only a rough one."]}, "run_times": ["search by a learned potential (OrbMol-v2) plus a model of solvation, 10 runs (9 to 20 atoms): 28 to 1,510 s each on 16 vCPUs (AMD EPYC, Intel Xeon).", "convergence of saddles, with the descents to their ends, by B3LYP-D4 in C-PCM water, in PySCF, 34 runs (20 atoms): 71 to 1,976 s each on 8 vCPUs (AMD EPYC, Intel Xeon).", "relaxation of the lowest candidates by B3LYP-D4 in C-PCM water, in PySCF, 8 runs (20 atoms): 447 to 636 s each on 8 vCPUs (AMD EPYC, Intel Xeon).", "vibrations by B3LYP-D4 in C-PCM water, in PySCF, 11 runs (20 atoms): 773 to 1,089 s each on 16 vCPUs (AMD EPYC, Intel Xeon).", "def2-TZVPD single points in PySCF, in four functionals in SMD water, and in ωB97M-V also in C-PCM and a vacuum, 18 runs (2 to 20 atoms): 29 to 1,179 s each on 4 vCPUs (AMD EPYC, Intel Xeon).", "relaxed scan of a bond by B3LYP-D4 in C-PCM water, in PySCF (20 atoms): 1,747 s on 8 vCPUs (AMD EPYC).", "search by a learned potential (OrbMol-v2) plus a model of solvation, 4 runs (2 to 9 atoms): 14 to 190 s each on 4 vCPUs (AMD EPYC).", "relaxation of the lowest candidates by B3LYP-D4 in C-PCM water, in PySCF, 5 runs (2 to 11 atoms): 14 to 268 s each on 4 vCPUs (AMD EPYC).", "vibrations by B3LYP-D4 in C-PCM water, in PySCF, 5 runs (2 to 11 atoms): 10 to 253 s each on 4 vCPUs (AMD EPYC, Intel Xeon)."]}